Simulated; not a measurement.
{"formula": "Ti2PTe2", "space_group": "R-3m", "property": "orbital make-up of the electronic states", "method": {"name": "r²SCAN+rVV10, with Löwdin's projections of the states", "program": "our DFT code", "known_error": "In our tests on 61 crystals, our DFT code and VASP agreed within 0.05 eV on a centre and 1 point on a share nine times in ten, but another choice of orbitals often changes a share by 10 to 60% of itself, and typically moves a centre by 0.1 eV, or by 0.3 for an early metal's d and 0.7 for a metal's p."}, "notes": ["Our DFT code projects the states on free atoms' orbitals, made orthogonal by Löwdin's method, and our own script averages over energy, so counts and shares are approximate.", "A shell's centre is the mean energy of the middle 80% of its filled states, over all its element's atoms, and its marks are the means around their 10% and 90% points. Its count includes its share of the bonds, so a formally empty shell has one too.", "Energies are from the Fermi level, and states are counted down to −17 eV. A shell may have gaps between its marks, so its centre is a mean and needn't be a level. Weight in a distant band can pull a mark far out, and the centre too.", "Densities of states are of both spins, and are converged to about 5%, except beside narrow peaks and in dips. Those at the Fermi level are averaged over about 0.1 eV, so beside a steep edge they take in its tail.", "The rest of the states lies in shells that aren't named, such as most elements' outer s, or in no orbital, as between the atoms. Most metals' empty p shells aren't projected on, so their neighbours' counts and shares take in part of that weight.", "These states are calculated without spin–orbit coupling, which would split Te 5p."], "structure": {"cell": {"a": 3.637, "c": 28.968}, "sites": [["Ti", "6c", 0, 0, 0.379], ["P", "3a", 0, 0, 0], ["Te", "6c", 0, 0, 0.2253]], "relaxed_in": "r²SCAN+rVV10", "starting_structure": "a calculated one from the Materials Project"}, "values": {"filled_shells": {"Ti 3d": {"electrons_per_atom": 2.9, "centre_eV": -2.41, "lower_mark_eV": -6.4, "upper_mark_eV": -0.5}, "P 3p": {"electrons_per_atom": 3.9, "centre_eV": -4.01, "lower_mark_eV": -5.4, "upper_mark_eV": -2.4}, "Te 5s": {"electrons_per_atom": 1.8, "centre_eV": -11.1, "lower_mark_eV": -12.1, "upper_mark_eV": -8.0}, "Te 5p": {"electrons_per_atom": 4.3, "centre_eV": -2.71, "lower_mark_eV": -4.8, "upper_mark_eV": -1.0}}, "states_at_the_fermi_level_per_eV_per_atom": 0.4, "mean_states_per_eV_per_atom_in_ranges_from_the_fermi_level": {"−1.5 to 0 eV": 0.56, "−0.3 to 0 eV": 0.41, "0 to 0.3 eV": 0.42, "0 to 1.5 eV": 0.7}, "shares_at_the_fermi_level_percent": {"Ti 3d": 71, "Te 5p": 20, "P 3p": 4, "Te 5s": 1, "the rest": 5}, "states_at_the_fermi_level_per_eV_per_atom_of_its_element": {"Ti 3d": 0.71, "P 3p": 0.073, "Te 5s": 0.007, "Te 5p": 0.2}}, "ground_state": {"method": "r²SCAN+rVV10", "program": "our DFT code", "energy_above_hull_meV_per_atom": 0, "magnetic_order": "none"}, "notes_on_the_results": {"notes": ["Within 1.5 eV of the Fermi level the density of states, per eV and atom and averaged over about 0.1 eV, is highest (2.02) at the upper end of that range. Within 1.5 eV of the Fermi level it is lowest (0.27) at +0.35 eV."]}, "run_times": {"this_property": ["Our DFT code, r²SCAN+rVV10 single point with density of states (5 atoms, 11×11×11 k-mesh, 21×21×21 k-mesh for the density of states): 21 s on 16 vCPUs (AMD EPYC)."]}}